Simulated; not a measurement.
{"formula": "YRh3O6", "space_group": "Cmmm", "property": "surface energy and work function", "of": {"face": "(0 0 1)", "terminations": ["Rh2O2, with YRhO4 at 1.62 Å beneath it as cut", "YRhO4, with Rh2O2 at 1.64 Å beneath it as cut"]}, "method": {"name": "r²SCAN on a slab", "program": "dft", "known_error": "In our r²SCAN tests on four faces of Fe and Ni, work functions were 0.25 to 1.0 eV too low, and Fe's mean surface energy matched measurement; other magnets' are untested."}, "notes": ["The surface stress is rough: in our test on one face of a metal, it went from 0.8 to 1.9 N/m with the mesh and the thickness.", "The moments are sizes, for each element's outermost atoms, however deep those lie. Each is within a sphere whose radius is about 0.4 of its atom's shortest bond, so a change in that bond at the face changes the value by that alone.", "The cut breaks 11.2 Rh–O (2.04 Å) and 5.6 Y–O (2.25 Å) bonds per nm², for the two new faces together.", "The slab's two sides differ, so its energy and stress are their means, and any pair of numbers is in the order of the terminations.", "The slab is bare and stoichiometric. A learned potential (PET-OMat) chose its cut and starting positions, from which r²SCAN relaxed it, with its middle held. A reconstruction may have been missed, and no other thickness was tried.", "The remaining notes are on the crystal's structure and ground state.", "Without a U, r²SCAN can turn an insulating oxide or halide with moments into a metal.", "r²SCAN can give a metal moments that are too large, or that the real one lacks, and can choose the wrong order."], "caution": "Some of these results are doubtful; see the notes after them.", "values": {"mean_surface_energy_J_per_m2": 1.55, "work_function_eV": [4.18, 3.67], "mean_tensile_surface_stress_averaged_over_directions_N_per_m": 0.2, "outer_atoms_move_out_from_slab_middle_A": [{"Rh": -0.14, "O": 0.03}, {"Y": -0.01, "O": -0.17, "Rh": -0.36}], "moment_within_spheres_of_topmost_atoms_μB": [{"Rh": 0.06}, {"Rh": 1.02}], "their_moment_within_spheres_in_the_crystal_μB": [{"Rh": 0.07}, {"Rh": 0.7}]}, "structure": {"cell": {"a": 7.114, "b": 10.032, "c": 3.256}, "sites": [["Y", "2a", 0, 0, 0], ["Rh", "2b", 0.5, 0, 0], ["Rh", "4f", 0.25, 0.25, 0.5], ["O", "4j", 0, 0.1547, 0.5], ["O", "8p", 0.2021, 0.3685, 0]], "relaxed_in": "r²SCAN", "starting_structure": "a calculated one from the Alexandria database", "slab": {"atoms": 40, "thickness_A": 13.0, "surface_cell": {"a": 6.15, "b": 6.15, "gamma": 109.3}}}, "ground_state": {"method": "r²SCAN", "program": "dft", "energy_above_hull_meV_per_atom": 40, "magnetic_order": "antiferromagnetic"}, "notes_on_the_results": {"notes": ["The slab was started in the crystal's magnetic order, and no other was tried, but the spins of some Rh atoms near a face turned over.", "Another cut of this face gives 1.54 J/m², as the mean of its two sides.", "The remaining notes are on the crystal's structure and ground state.", "A non-collinear magnetic order, of which none was calculated, is likely to be lower.", "In its magnetic order, a distortion shifts atoms by up to 0.03 Å, which is averaged out in the structure that is given.", "The ground state leaves out spin–orbit coupling, which is strong on Rh, and can change or remove the moments, and with them the order and any gap."]}, "run_times": {"this_property": ["The learned potential PET-OMat, first guess at the structure, which DFT may not use (40 atoms): 12 s on 4 vCPUs (AMD EPYC).", "The learned potential PET-OMat, screening and relaxations of candidate slabs, 5 runs: from 6 s (at most 96 atoms) to 5.8 min (at most 142 atoms, 3 faces) on 16 vCPUs (AMD EPYC), summing to 18 min.", "r²SCAN relaxation in a fixed cell, 5 runs (spin-polarised, cell with vacuum): from 1.8 min (40 atoms, 36 k-points, 5 steps) to 16 min (80 atoms, 18 k-points, 7 steps) on 16 vCPUs (Intel Xeon), summing to 37 min.", "r²SCAN single point, 8 runs (spin-polarised): from 90 s (40 atoms, 81 k-points, cell with vacuum) to 22 min (120 atoms, 30 k-points, cell with vacuum) on 16 vCPUs, summing to 56 min.", "Together these used 30 vCPU-hours.", "These runs were for 5 cuts of its faces together."]}}